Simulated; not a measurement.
{"formula": "K4SiO4", "space_group": "P2_1/c", "property": "large polarons", "method": {"name": "r²SCAN, by Fröhlich's model and Feynman's solution of it, from the band masses, the Born charges and the vibrations at Γ", "program": "dft", "known_error": "In our tests on six simple semiconductors and halides, the electrons' coupling lay within 20% of the value that follows from measurements in five (listed by Devreese, arXiv:cond-mat/0004497) and was half of it in CuCl (whose measured phonon we took from memory), and holes, edges of d or f bands and compounds of Pb, Bi or Po weren't tested."}, "notes": ["Masses are in electron masses, at the polar phonons' energy from each band edge, and α is the Fröhlich coupling. The model leaves out short-range forces, which can trap a carrier whatever its α.", "Here k is in the reciprocal vectors of the cell that is given.", "The remaining notes are on the crystal's structure and ground state.", "The gap in r²SCAN is typically 20 to 30% too narrow, by our tests."], "caution": "Some of these results are doubtful; see the notes after them.", "values": {"electron_frohlich_coupling": 3.49, "electron_polaron_binding_meV": 153, "electron_polaron_mass_m_e": 1.1, "hole_frohlich_coupling": 21.6, "hole_polaron_binding_meV": null, "hole_polaron_mass_m_e": null, "mean_longitudinal_polar_phonon_meV": 42}, "structure": {"cell": {"a": 10.34, "b": 6.404, "c": 10.288, "beta": 112.56}, "sites": [["K", "4e", 0.065, 0.0894, 0.2008], ["K", "4e", 0.1582, 0.6112, 0.0801], ["K", "4e", 0.3699, 0.6701, 0.8894], ["K", "4e", 0.4251, 0.1885, 0.7947], ["Si", "4e", 0.2406, 0.131, 0.9885], ["O", "4e", 0.0887, 0.2325, 0.9709], ["O", "4e", 0.219, 0.4995, 0.3434], ["O", "4e", 0.3028, 0.5244, 0.6281], ["O", "4e", 0.3538, 0.1755, 0.5104]], "relaxed_in": "r²SCAN", "starting_structure": "a measured one from the Crystallography Open Database"}, "ground_state": {"method": "r²SCAN", "program": "dft", "energy_above_hull_meV_per_atom": 0, "magnetic_order": "none"}, "notes_on_the_results": {"notes": ["ε∞ is 2.49 and ε₀ is 7.13, and 1/ε∞ − 1/ε₀, as a mean over directions, is 0.262. The longitudinal polar modes that screen most lie between 21 and 113 meV. One mean stands for them only roughly.", "Electrons, at Γ: the conductivity mass is 0.50, and α uses ⟨√m⟩² = 0.50. Summed over the polar modes, α is 3.49, and with a mean phonon of 42 meV the length √(ħ/2mω) is 13.6 Å. The polaron is bound by 153 meV, and its mass is 1.1.", "Holes, at a point near k = (0.5, 0.43, 0): the conductivity mass is 13, and α uses ⟨√m⟩² = 19, over 2 bands. Summed over the polar modes, α is 21.61, and with a mean phonon of 42 meV the length √(ħ/2mω) is 2.2 Å. The polaron is bound by 2200 meV, and its mass is 130000. With the band's anisotropy, the coupling is taken to add to the polaron's mass as α = 27.05 would in a round band. The bands' mixing, which is left out, would make the polaron heavier. By direction and band, the masses run from about 5.1 to 140 or more, so one mass stands for them only roughly. The polaron's binding and mass count as no value, since so strongly coupled a carrier may well trap itself and hop, which a large polaron's model doesn't describe."]}, "run_times": {"this_property": ["r²SCAN DFPT Γ-point phonons, permittivity and Born charges with their ground state (36 atoms, 18 k-points, further k-points of its own for the field's response): 3.4 min on 16 vCPUs (Intel Xeon).", "r²SCAN single point with band energies, 2 runs (36 atoms, 18 k-points): 41 s (bands at 105 k-points) and 1.8 min (bands at 197 k-points) on 16 vCPUs (Intel Xeon).", "r²SCAN single point with band energies (36 atoms, 18 k-points, bands at 1 k-point): 48 s on 4 vCPUs (Intel Xeon).", "Together these used 97 vCPU-minutes."]}}